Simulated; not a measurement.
{"material": "amorphous La₀.₆Dy₀.₄O₁.₅ on 4H-SiC", "family": "amorphous insulators on GaN and silicon carbide", "design": {"channel": "4H-SiC", "host": "La", "guest": "Dy", "share": 0.4, "nitrogen": 0}, "what": "one periodic stack of partly crystallised La₀.₆Dy₀.₄O₁.₅ and 4H-SiC(0001), with two interfaces", "formula": "Dy14La20C120H24O63Si120", "method": "Quenched from the melt with the learned potential PET-MAD, and partly relaxed in r²SCAN (our DFT code) with the channel's inner planes held. The barriers use this stack's line-up, HSE06 edges for the channel, and dielectric-dependent PBE0 edges for the vibrating glass. The channel is two mirrored halves, whose backs are capped with hydrogen and face each other across a gap.", "check_against_measurements": {"summary": "Barriers for holes were compared with 18 photoemission values from three groups, mostly of simple oxides on GaN. A change of insulator within one group's values was 0.63 eV off, against 1.03 eV for predicting no change, but among the metal oxides alone it was hardly better than predicting no change. Barriers for electrons failed the same check (1.6 eV off, no better than no change), and oxynitrides, the interface's own dipole and the other properties are unchecked.", "properties": {"barrier for holes": {"bar": "missed, with an error in a change of 0.63 eV, where 0.5 was allowed and predicting no change gives 1.03", "least_change_taken_as_resolved": "0.65 eV"}}, "failed": {"barrier for electrons": "an error in a change of 1.63 eV, against a bar of 0.50 and 1.60 for predicting no change"}}, "known_limit": "Against 12 measured cases on GaN and SiC, ten of this method's conduction edges were within about 0.8 eV, as often high as low. MgO's was about 3 eV too low, and that of an oxide of Al and Ti 1.5 eV too high. So a change in the barrier for electrons between insulators was no better than predicting none. Where our DFT code holds a lanthanide's 4f shell in the core, it uses pslibrary's PAW files with an added f projector. That projector was set by agreement with VASP, so a repeat in VASP isn't wholly independent.", "caveats": ["The learned potential treated Dy as Y. DFT has Dy with its 4f shell in the core, so the edges leave out any 4f levels.", "By our own rule, a cell is partly crystallised if its cations' strongest Bragg peak is over half a perfect crystal's. Glassy ones have 0.15 to 0.4 of it, and some lie between.", "The hybrid's gaps of these glasses can miss those of real films by about 2 eV either way. Silica's is 9.9 eV against a measured 8.9 (Afanas'ev and Stesmans, 2000), and MgO's barriers on GaN are 2.3 eV for holes and 0.1 for electrons, against a measured 1.2 and 2.8 (Supardan and colleagues, 2019)."], "caution": "Some of these results are doubtful; see the notes after them.", "quench_ps": 13.8, "partly_crystallised": true, "strongest_bragg_peak_of_the_cations": 0.605, "barriers_ev": {"electrons": -0.636, "holes": 2.769}, "r2scan_gap_at_one_k_point_ev": 1.575, "largest_force_left_ev_angstrom": 0.179, "structure_from_learned_potential": {"lattice_angstrom": [[9.228, 5.328, 0.0], [-9.228, 5.328, 0.0], [0.0, 0.0, 45.939]], "sites_fractional": [["Si", 0.0073, 0.5078, 0.5954], ["Si", 0.1625, 0.8375, 0.5972], ["Si", 0.0005, 0.0046, 0.5987], ["Si", 0.1697, 0.3393, 0.5962], ["Si", 0.3405, 0.6686, 0.5952], ["Si", 0.329, 0.167, 0.5967], ["Si", 0.5013, 0.4995, 0.597], ["Si", 0.6684, 0.8421, 0.5972], ["Si", 0.4922, 0.9988, 0.5961], ["Si", 0.6714, 0.3366, 0.596], ["Si", 0.8309, 0.6688, 0.5974], ["Si", 0.8389, 0.1752, 0.597], ["C", 0.173, 0.6743, 0.5829], ["C", 0.3289, 0.0014, 0.5826], ["C", 0.1648, 0.1688, 0.583], ["C", 0.3371, 0.5015, 0.5821], ["C", 0.5021, 0.8377, 0.5822], ["C", 0.501, 0.3333, 0.5832], ["C", 0.6654, 0.6708, 0.5838], ["C", 0.8361, 0.0059, 0.5838], ["C", 0.6663, 0.1664, 0.5834], ["C", 0.8367, 0.5049, 0.5829], ["C", 0.9969, 0.8363, 0.5835], ["C", 0.0025, 0.3388, 0.5823], ["Si", 0.1679, 0.6684, 0.5418], ["Si", 0.3322, 0.0, 0.5417], ["Si", 0.1659, 0.1665, 0.5421], ["Si", 0.3341, 0.5, 0.5415], ["Si", 0.5006, 0.8341, 0.5415], ["Si", 0.4999, 0.3332, 0.542], ["Si", 0.6663, 0.6675, 0.5423], ["Si", 0.8341, 0.001, 0.5423], ["Si", 0.6666, 0.1663, 0.542], ["Si", 0.8339, 0.501, 0.5418], ["Si", 0.9994, 0.8341, 0.5423], ["Si", 0.0002, 0.3339, 0.5416], ["C", 0.1667, 0.5, 0.5281], ["C", 0.3333, 0.8333, 0.5281], ["C", 0.1667, 1.0, 0.5281], ["C", 0.3333, 0.3333, 0.5281], ["C", 0.5, 0.6667, 0.5281], ["C", 0.5, 0.1667, 0.5281], ["C", 0.6667, 0.5, 0.5281], ["C", 0.8333, 0.8333, 0.5281], ["C", 0.6667, 1.0, 0.5281], ["C", 0.8333, 0.3333, 0.5281], ["C", 0.0, 0.6667, 0.5281], ["C", 0.0, 0.1667, 0.5281], ["Si", 0.1667, 0.5, 0.4869], ["Si", 0.3333, 0.8333, 0.4869], ["Si", 0.1667, 1.0, 0.4869], ["Si", 0.3333, 0.3333, 0.4869], ["Si", 0.5, 0.6667, 0.4869], ["Si", 0.5, 0.1667, 0.4869], ["Si", 0.6667, 0.5, 0.4869], ["Si", 0.8333, 0.8333, 0.4869], ["Si", 0.6667, 1.0, 0.4869], ["Si", 0.8333, 0.3333, 0.4869], ["Si", 0.0, 0.6667, 0.4869], ["Si", 0.0, 0.1667, 0.4869], ["C", 0.1667, 0.6667, 0.4732], ["C", 0.3333, 0.0, 0.4732], ["C", 0.1667, 0.1667, 0.4732], ["C", 0.3333, 0.5, 0.4732], ["C", 0.5, 0.8333, 0.4732], ["C", 0.5, 0.3333, 0.4732], ["C", 0.6667, 0.6667, 0.4732], ["C", 0.8333, 0.0, 0.4732], ["C", 0.6667, 0.1667, 0.4732], ["C", 0.8333, 0.5, 0.4732], ["C", 0.0, 0.8333, 0.4732], ["C", 0.0, 0.3333, 0.4732], ["Si", 0.1667, 0.6667, 0.4321], ["Si", 0.3333, 0.0, 0.4321], ["Si", 0.1667, 0.1667, 0.4321], ["Si", 0.3333, 0.5, 0.4321], ["Si", 0.5, 0.8333, 0.4321], ["Si", 0.5, 0.3333, 0.4321], ["Si", 0.6667, 0.6667, 0.4321], ["Si", 0.8333, 0.0, 0.4321], ["Si", 0.6667, 0.1667, 0.4321], ["Si", 0.8333, 0.5, 0.4321], ["Si", 0.0, 0.8333, 0.4321], ["Si", 0.0, 0.3333, 0.4321], ["C", 1.0, 0.5, 0.4185], ["C", 0.1667, 0.8333, 0.4185], ["C", 0.0, 0.0, 0.4185], ["C", 0.1667, 0.3333, 0.4185], ["C", 0.3333, 0.6667, 0.4185], ["C", 0.3333, 0.1667, 0.4185], ["C", 0.5, 0.5, 0.4185], ["C", 0.6667, 0.8333, 0.4185], ["C", 0.5, 1.0, 0.4185], ["C", 0.6667, 0.3333, 0.4185], ["C", 0.8333, 0.6667, 0.4185], ["C", 0.8333, 0.1667, 0.4185], ["Si", 1.0, 0.5, 0.3773], ["Si", 0.1667, 0.8333, 0.3773], ["Si", 0.0, 0.0, 0.3773], ["Si", 0.1667, 0.3333, 0.3773], ["Si", 0.3333, 0.6667, 0.3773], ["Si", 0.3333, 0.1667, 0.3773], ["Si", 0.5, 0.5, 0.3773], ["Si", 0.6667, 0.8333, 0.3773], ["Si", 0.5, 1.0, 0.3773], ["Si", 0.6667, 0.3333, 0.3773], ["Si", 0.8333, 0.6667, 0.3773], ["Si", 0.8333, 0.1667, 0.3773], ["C", 0.1667, 0.6667, 0.3636], ["C", 0.3333, 0.0, 0.3636], ["C", 0.1667, 0.1667, 0.3636], ["C", 0.3333, 0.5, 0.3636], ["C", 0.5, 0.8333, 0.3636], ["C", 0.5, 0.3333, 0.3636], ["C", 0.6667, 0.6667, 0.3636], ["C", 0.8333, 0.0, 0.3636], ["C", 0.6667, 0.1667, 0.3636], ["C", 0.8333, 0.5, 0.3636], ["C", 0.0, 0.8333, 0.3636], ["C", 0.0, 0.3333, 0.3636], ["H", 0.1667, 0.6667, 0.3403], ["H", 0.3333, 0.0, 0.3403], ["H", 0.1667, 0.1667, 0.3403], ["H", 0.3333, 0.5, 0.3403], ["H", 0.5, 0.8333, 0.3403], ["H", 0.5, 0.3333, 0.3403], ["H", 0.6667, 0.6667, 0.3403], ["H", 0.8333, 0.0, 0.3403], ["H", 0.6667, 0.1667, 0.3403], ["H", 0.8333, 0.5, 0.3403], ["H", 0.0, 0.8333, 0.3403], ["H", 0.0, 0.3333, 0.3403], ["Si", 0.9979, 0.4968, 0.998], ["Si", 0.1687, 0.839, 0.9978], ["Si", 0.0039, 0.0082, 0.0003], ["Si", 0.1629, 0.3338, 0.0011], ["Si", 0.3372, 0.6663, 0.9968], ["Si", 0.3332, 0.1749, 0.0001], ["Si", 0.506, 0.5006, 0.0009], ["Si", 0.6758, 0.8328, 0.0006], ["Si", 0.5039, 0.9957, 0.9982], ["Si", 0.6631, 0.3287, 0.9986], ["Si", 0.8352, 0.665, 0.0011], ["Si", 0.8296, 0.1645, 0.0003], ["C", 0.1688, 0.6682, 0.0109], ["C", 0.337, 0.0035, 0.0115], ["C", 0.1677, 0.1704, 0.0147], ["C", 0.3353, 0.5011, 0.0126], ["C", 0.5032, 0.8303, 0.0122], ["C", 0.5019, 0.3338, 0.0143], ["C", 0.6701, 0.6664, 0.0148], ["C", 0.8354, 0.0015, 0.0144], ["C", 0.6634, 0.164, 0.0133], ["C", 0.8323, 0.4962, 0.013], ["C", 0.0023, 0.8367, 0.0129], ["C", 0.9969, 0.3331, 0.014], ["Si", 0.1672, 0.667, 0.0535], ["Si", 0.3342, 0.0006, 0.0538], ["Si", 0.1668, 0.1673, 0.0552], ["Si", 0.3337, 0.5007, 0.0543], ["Si", 0.5002, 0.8326, 0.0541], ["Si", 0.5005, 0.3332, 0.055], ["Si", 0.6672, 0.6666, 0.0553], ["Si", 0.8337, 0.0003, 0.0551], ["Si", 0.6656, 0.1662, 0.0545], ["Si", 0.8331, 0.4987, 0.0544], ["Si", 0.0008, 0.8341, 0.0544], ["Si", 0.9991, 0.3335, 0.0548], ["C", 0.1667, 0.5, 0.0684], ["C", 0.3333, 0.8333, 0.0684], ["C", 0.1667, 1.0, 0.0684], ["C", 0.3333, 0.3333, 0.0684], ["C", 0.5, 0.6667, 0.0684], ["C", 0.5, 0.1667, 0.0684], ["C", 0.6667, 0.5, 0.0684], ["C", 0.8333, 0.8333, 0.0684], ["C", 0.6667, 1.0, 0.0684], ["C", 0.8333, 0.3333, 0.0684], ["C", 0.0, 0.6667, 0.0684], ["C", 0.0, 0.1667, 0.0684], ["Si", 0.1667, 0.5, 0.1096], ["Si", 0.3333, 0.8333, 0.1096], ["Si", 0.1667, 1.0, 0.1096], ["Si", 0.3333, 0.3333, 0.1096], ["Si", 0.5, 0.6667, 0.1096], ["Si", 0.5, 0.1667, 0.1096], ["Si", 0.6667, 0.5, 0.1096], ["Si", 0.8333, 0.8333, 0.1096], ["Si", 0.6667, 1.0, 0.1096], ["Si", 0.8333, 0.3333, 0.1096], ["Si", 0.0, 0.6667, 0.1096], ["Si", 0.0, 0.1667, 0.1096], ["C", 0.1667, 0.6667, 0.1233], ["C", 0.3333, 0.0, 0.1233], ["C", 0.1667, 0.1667, 0.1233], ["C", 0.3333, 0.5, 0.1233], ["C", 0.5, 0.8333, 0.1233], ["C", 0.5, 0.3333, 0.1233], ["C", 0.6667, 0.6667, 0.1233], ["C", 0.8333, 0.0, 0.1233], ["C", 0.6667, 0.1667, 0.1233], ["C", 0.8333, 0.5, 0.1233], ["C", 0.0, 0.8333, 0.1233], ["C", 0.0, 0.3333, 0.1233], ["Si", 0.1667, 0.6667, 0.1644], ["Si", 0.3333, 0.0, 0.1644], ["Si", 0.1667, 0.1667, 0.1644], ["Si", 0.3333, 0.5, 0.1644], ["Si", 0.5, 0.8333, 0.1644], ["Si", 0.5, 0.3333, 0.1644], ["Si", 0.6667, 0.6667, 0.1644], ["Si", 0.8333, 0.0, 0.1644], ["Si", 0.6667, 0.1667, 0.1644], ["Si", 0.8333, 0.5, 0.1644], ["Si", 0.0, 0.8333, 0.1644], ["Si", 0.0, 0.3333, 0.1644], ["C", 1.0, 0.5, 0.178], ["C", 0.1667, 0.8333, 0.178], ["C", 0.0, 0.0, 0.178], ["C", 0.1667, 0.3333, 0.178], ["C", 0.3333, 0.6667, 0.178], ["C", 0.3333, 0.1667, 0.178], ["C", 0.5, 0.5, 0.178], ["C", 0.6667, 0.8333, 0.178], ["C", 0.5, 1.0, 0.178], ["C", 0.6667, 0.3333, 0.178], ["C", 0.8333, 0.6667, 0.178], ["C", 0.8333, 0.1667, 0.178], ["Si", 1.0, 0.5, 0.2192], ["Si", 0.1667, 0.8333, 0.2192], ["Si", 0.0, 0.0, 0.2192], ["Si", 0.1667, 0.3333, 0.2192], ["Si", 0.3333, 0.6667, 0.2192], ["Si", 0.3333, 0.1667, 0.2192], ["Si", 0.5, 0.5, 0.2192], ["Si", 0.6667, 0.8333, 0.2192], ["Si", 0.5, 1.0, 0.2192], ["Si", 0.6667, 0.3333, 0.2192], ["Si", 0.8333, 0.6667, 0.2192], ["Si", 0.8333, 0.1667, 0.2192], ["C", 0.1667, 0.6667, 0.233], ["C", 0.3333, 0.0, 0.233], ["C", 0.1667, 0.1667, 0.233], ["C", 0.3333, 0.5, 0.233], ["C", 0.5, 0.8333, 0.233], ["C", 0.5, 0.3333, 0.233], ["C", 0.6667, 0.6667, 0.233], ["C", 0.8333, 0.0, 0.233], ["C", 0.6667, 0.1667, 0.233], ["C", 0.8333, 0.5, 0.233], ["C", 0.0, 0.8333, 0.233], ["C", 0.0, 0.3333, 0.233], ["H", 0.1667, 0.6667, 0.2563], ["H", 0.3333, 0.0, 0.2563], ["H", 0.1667, 0.1667, 0.2563], ["H", 0.3333, 0.5, 0.2563], ["H", 0.5, 0.8333, 0.2563], ["H", 0.5, 0.3333, 0.2563], ["H", 0.6667, 0.6667, 0.2563], ["H", 0.8333, 0.0, 0.2563], ["H", 0.6667, 0.1667, 0.2563], ["H", 0.8333, 0.5, 0.2563], ["H", 0.0, 0.8333, 0.2563], ["H", 0.0, 0.3333, 0.2563], ["La", 0.25, 0.1675, 0.7323], ["O", 0.8793, 0.4229, 0.7551], ["O", 0.6269, 0.8672, 0.8208], ["O", 0.297, 0.9064, 0.8987], ["La", 0.7158, 0.3147, 0.8667], ["La", 0.4777, 0.5475, 0.7362], ["O", 0.174, 0.3492, 0.631], ["O", 0.9888, 0.3045, 0.6909], ["Dy", 0.095, 0.4432, 0.8581], ["La", 0.5364, 0.6745, 0.666], ["O", 0.5213, 0.5021, 0.9655], ["La", 0.4309, 0.8718, 0.7327], ["Dy", 0.6513, 0.0522, 0.6579], ["O", 0.2583, 0.1361, 0.7865], ["O", 0.6664, 0.8596, 0.6331], ["O", 0.5074, 0.9792, 0.9619], ["O", 0.6123, 0.085, 0.8511], ["O", 0.3455, 0.3198, 0.6916], ["La", 0.6745, 0.0833, 0.7993], ["O", 0.7143, 0.7138, 0.7018], ["Dy", 0.7577, 0.7808, 0.802], ["La", 0.0978, 0.4827, 0.7308], ["O", 0.8338, 0.6612, 0.9655], ["O", 0.9046, 0.6756, 0.9083], ["La", 0.3282, 0.4199, 0.9329], ["Dy", 0.4656, 0.3475, 0.8], ["O", 0.1774, 0.2046, 0.9059], ["La", 0.5097, 0.6189, 0.864], ["O", 0.6823, 0.3395, 0.6315], ["O", 0.2311, 0.3784, 0.7537], ["O", 0.6505, 0.2422, 0.6837], ["O", 0.8217, 0.6681, 0.6329], ["La", 0.9647, 0.217, 0.9295], ["O", 0.1505, 0.3353, 0.9657], ["O", 0.1918, 0.5075, 0.9012], ["Dy", 0.3944, 0.886, 0.8585], ["O", 0.2088, 0.9171, 0.8401], ["La", 0.9472, 0.8086, 0.6695], ["Dy", 0.7736, 0.9969, 0.866], ["Dy", 0.8762, 0.393, 0.6637], ["O", 0.505, 0.359, 0.7522], ["O", 0.889, 0.2476, 0.8788], ["Dy", 0.1031, 0.2078, 0.6659], ["O", 0.6669, 0.0762, 0.7481], ["O", 0.0049, 0.6028, 0.6883], ["O", 0.3081, 0.6513, 0.8406], ["La", 0.2167, 0.7045, 0.6608], ["O", 0.7519, 0.7432, 0.8505], ["O", 0.4712, 0.9851, 0.6315], ["O", 0.3204, 0.1641, 0.6322], ["O", 0.2331, 0.6905, 0.7654], ["La", 0.2228, 0.1354, 0.8653], ["La", 0.9672, 0.7525, 0.86], ["O", 0.0099, 0.0275, 0.9649], ["O", 0.5706, 0.7766, 0.7564], ["La", 0.1317, 0.6674, 0.93], ["O", 0.0268, 0.0235, 0.7015], ["O", 0.3337, 0.6387, 0.7031], ["O", 0.3475, 0.6668, 0.9599], ["O", 0.8475, 0.1911, 0.6331], ["O", 0.0003, 0.0088, 0.6349], ["Dy", 0.6811, 0.4988, 0.9344], ["La", 0.0783, 0.2011, 0.7992], ["O", 0.506, 0.4903, 0.6329], ["O", 0.6475, 0.3193, 0.9628], ["O", 0.995, 0.4918, 0.9622], ["Dy", 0.8954, 0.4885, 0.8003], ["O", 0.9472, 0.5288, 0.851], ["O", 0.5355, 0.5778, 0.797], ["O", 0.6005, 0.9086, 0.6936], ["Dy", 0.5553, 0.8216, 0.9325], ["Dy", 0.8926, 0.8499, 0.9381], ["O", 0.5411, 0.8334, 0.8834], ["O", 0.56, 0.6139, 0.9122], ["O", 0.5529, 0.3131, 0.9007], ["O", 0.665, 0.3368, 0.8122], ["O", 0.3288, 0.1964, 0.9648], ["La", 0.6516, 0.2727, 0.7334], ["O", 0.4291, 0.9292, 0.7969], ["O", 0.882, 0.9953, 0.7771], ["O", 0.6984, 0.8289, 0.965], ["La", 0.4151, 0.097, 0.9349], ["O", 0.9796, 0.3408, 0.8133], ["O", 0.9952, 0.0538, 0.8436], ["La", 0.792, 0.9497, 0.7275], ["O", 0.8159, 0.1558, 0.9653], ["O", 0.8117, 0.9647, 0.9107], ["Dy", 0.4918, 0.3025, 0.6582], ["O", 0.3831, 0.0567, 0.729], ["O", 0.3098, 0.3401, 0.8364], ["Dy", 0.4085, 0.7069, 0.797], ["O", 0.0266, 0.522, 0.6308], ["O", 0.1717, 0.8526, 0.9617], ["O", 0.3583, 0.6659, 0.6306], ["O", 0.9385, 0.7195, 0.8032], ["La", 0.1969, 0.8913, 0.7909], ["O", 0.1474, 0.8356, 0.633]]}, "structure_after_r2scan": {"lattice_angstrom": [[9.228, 5.328, 0.0], [-9.228, 5.328, 0.0], [0.0, 0.0, 45.939]], "sites_fractional": [["Si", 0.0051, 0.5022, 0.5961], ["Si", 0.1613, 0.8358, 0.5971], ["Si", 0.9989, 0.0016, 0.5973], ["Si", 0.1705, 0.335, 0.5968], ["Si", 0.3384, 0.6652, 0.595], ["Si", 0.329, 0.1632, 0.5968], ["Si", 0.5009, 0.4998, 0.5967], ["Si", 0.6687, 0.8392, 0.597], ["Si", 0.4895, 0.9925, 0.5962], ["Si", 0.6672, 0.3307, 0.596], ["Si", 0.8298, 0.6626, 0.598], ["Si", 0.8365, 0.1694, 0.5965], ["C", 0.1701, 0.6706, 0.5835], ["C", 0.3286, 0.9984, 0.5825], ["C", 0.1653, 0.1661, 0.583], ["C", 0.3353, 0.4986, 0.5822], ["C", 0.501, 0.8337, 0.5822], ["C", 0.4999, 0.332, 0.5835], ["C", 0.6668, 0.6686, 0.584], ["C", 0.8349, 0.003, 0.5831], ["C", 0.6641, 0.1619, 0.5838], ["C", 0.8346, 0.4992, 0.5834], ["C", 0.9948, 0.832, 0.5837], ["C", 0.0023, 0.3348, 0.583], ["Si", 0.1674, 0.6678, 0.5419], ["Si", 0.3321, 0.9995, 0.5417], ["Si", 0.1662, 0.1663, 0.542], ["Si", 0.3337, 0.4993, 0.5415], ["Si", 0.5004, 0.8335, 0.5415], ["Si", 0.4996, 0.333, 0.542], ["Si", 0.6667, 0.6673, 0.5422], ["Si", 0.8337, 0.0005, 0.5419], ["Si", 0.6661, 0.1653, 0.542], ["Si", 0.8336, 0.5001, 0.542], ["Si", 0.9988, 0.8331, 0.5422], ["Si", 0.0004, 0.3332, 0.5418], ["C", 0.1667, 0.5, 0.5281], ["C", 0.3333, 0.8333, 0.5281], ["C", 0.1667, 1.0, 0.5281], ["C", 0.3333, 0.3333, 0.5281], ["C", 0.5, 0.6667, 0.5281], ["C", 0.5, 0.1667, 0.5281], ["C", 0.6667, 0.5, 0.5281], ["C", 0.8333, 0.8333, 0.5281], ["C", 0.6667, 1.0, 0.5281], ["C", 0.8333, 0.3333, 0.5281], ["C", 0.0, 0.6667, 0.5281], ["C", 0.0, 0.1667, 0.5281], ["Si", 0.1667, 0.5, 0.4869], ["Si", 0.3333, 0.8333, 0.4869], ["Si", 0.1667, 1.0, 0.4869], ["Si", 0.3333, 0.3333, 0.4869], ["Si", 0.5, 0.6667, 0.4869], ["Si", 0.5, 0.1667, 0.4869], ["Si", 0.6667, 0.5, 0.4869], ["Si", 0.8333, 0.8333, 0.4869], ["Si", 0.6667, 1.0, 0.4869], ["Si", 0.8333, 0.3333, 0.4869], ["Si", 0.0, 0.6667, 0.4869], ["Si", 0.0, 0.1667, 0.4869], ["C", 0.1667, 0.6667, 0.4732], ["C", 0.3333, 0.0, 0.4732], ["C", 0.1667, 0.1667, 0.4732], ["C", 0.3333, 0.5, 0.4732], ["C", 0.5, 0.8333, 0.4732], ["C", 0.5, 0.3333, 0.4732], ["C", 0.6667, 0.6667, 0.4732], ["C", 0.8333, 0.0, 0.4732], ["C", 0.6667, 0.1667, 0.4732], ["C", 0.8333, 0.5, 0.4732], ["C", 0.0, 0.8333, 0.4732], ["C", 0.0, 0.3333, 0.4732], ["Si", 0.1667, 0.6667, 0.4321], ["Si", 0.3333, 0.0, 0.4321], ["Si", 0.1667, 0.1667, 0.4321], ["Si", 0.3333, 0.5, 0.4321], ["Si", 0.5, 0.8333, 0.4321], ["Si", 0.5, 0.3333, 0.4321], ["Si", 0.6667, 0.6667, 0.4321], ["Si", 0.8333, 0.0, 0.4321], ["Si", 0.6667, 0.1667, 0.4321], ["Si", 0.8333, 0.5, 0.4321], ["Si", 0.0, 0.8333, 0.4321], ["Si", 0.0, 0.3333, 0.4321], ["C", 1.0, 0.5, 0.4185], ["C", 0.1667, 0.8333, 0.4185], ["C", 0.0, 0.0, 0.4185], ["C", 0.1667, 0.3333, 0.4185], ["C", 0.3333, 0.6667, 0.4185], ["C", 0.3333, 0.1667, 0.4185], ["C", 0.5, 0.5, 0.4185], ["C", 0.6667, 0.8333, 0.4185], ["C", 0.5, 1.0, 0.4185], ["C", 0.6667, 0.3333, 0.4185], ["C", 0.8333, 0.6667, 0.4185], ["C", 0.8333, 0.1667, 0.4185], ["Si", 1.0, 0.5, 0.3773], ["Si", 0.1667, 0.8333, 0.3773], ["Si", 0.0, 0.0, 0.3773], ["Si", 0.1667, 0.3333, 0.3773], ["Si", 0.3333, 0.6667, 0.3773], ["Si", 0.3333, 0.1667, 0.3773], ["Si", 0.5, 0.5, 0.3773], ["Si", 0.6667, 0.8333, 0.3773], ["Si", 0.5, 1.0, 0.3773], ["Si", 0.6667, 0.3333, 0.3773], ["Si", 0.8333, 0.6667, 0.3773], ["Si", 0.8333, 0.1667, 0.3773], ["C", 0.1667, 0.6667, 0.3636], ["C", 0.3333, 0.0, 0.3636], ["C", 0.1667, 0.1667, 0.3636], ["C", 0.3333, 0.5, 0.3636], ["C", 0.5, 0.8333, 0.3636], ["C", 0.5, 0.3333, 0.3636], ["C", 0.6667, 0.6667, 0.3636], ["C", 0.8333, 0.0, 0.3636], ["C", 0.6667, 0.1667, 0.3636], ["C", 0.8333, 0.5, 0.3636], ["C", 0.0, 0.8333, 0.3636], ["C", 0.0, 0.3333, 0.3636], ["H", 0.1667, 0.6667, 0.3403], ["H", 0.3333, 0.0, 0.3403], ["H", 0.1667, 0.1667, 0.3403], ["H", 0.3333, 0.5, 0.3403], ["H", 0.5, 0.8333, 0.3403], ["H", 0.5, 0.3333, 0.3403], ["H", 0.6667, 0.6667, 0.3403], ["H", 0.8333, 0.0, 0.3403], ["H", 0.6667, 0.1667, 0.3403], ["H", 0.8333, 0.5, 0.3403], ["H", 0.0, 0.8333, 0.3403], ["H", 0.0, 0.3333, 0.3403], ["Si", 0.996, 0.4953, 0.9988], ["Si", 0.1647, 0.8354, 0.9976], ["Si", 0.0024, 0.0071, 0.001], ["Si", 0.1625, 0.3326, 0.0011], ["Si", 0.3358, 0.6643, 0.9974], ["Si", 0.3331, 0.1727, 0.0004], ["Si", 0.5035, 0.4988, 0.0012], ["Si", 0.6763, 0.8318, 0.0007], ["Si", 0.5028, 0.9945, 0.9978], ["Si", 0.6626, 0.3277, 0.9993], ["Si", 0.8319, 0.662, 0.0018], ["Si", 0.8291, 0.164, 0.0004], ["C", 0.1676, 0.6671, 0.011], ["C", 0.3348, 0.0006, 0.0111], ["C", 0.1676, 0.1692, 0.0147], ["C", 0.3338, 0.4996, 0.0129], ["C", 0.503, 0.8296, 0.012], ["C", 0.5007, 0.3325, 0.0146], ["C", 0.6679, 0.6646, 0.0151], ["C", 0.8346, 0.0011, 0.0146], ["C", 0.6627, 0.1624, 0.0134], ["C", 0.8315, 0.4952, 0.0136], ["C", 0.0, 0.8347, 0.0129], ["C", 0.9968, 0.3318, 0.014], ["Si", 0.167, 0.6668, 0.0536], ["Si", 0.3339, 0.0001, 0.0537], ["Si", 0.1668, 0.1672, 0.0552], ["Si", 0.3334, 0.5003, 0.0544], ["Si", 0.5004, 0.8325, 0.054], ["Si", 0.5003, 0.3331, 0.055], ["Si", 0.6667, 0.6662, 0.0554], ["Si", 0.8335, 0.0002, 0.0551], ["Si", 0.6654, 0.1657, 0.0544], ["Si", 0.8327, 0.4984, 0.0546], ["Si", 0.0003, 0.8337, 0.0545], ["Si", 0.999, 0.333, 0.0548], ["C", 0.1667, 0.5, 0.0684], ["C", 0.3333, 0.8333, 0.0684], ["C", 0.1667, 1.0, 0.0684], ["C", 0.3333, 0.3333, 0.0684], ["C", 0.5, 0.6667, 0.0684], ["C", 0.5, 0.1667, 0.0684], ["C", 0.6667, 0.5, 0.0684], ["C", 0.8333, 0.8333, 0.0684], ["C", 0.6667, 1.0, 0.0684], ["C", 0.8333, 0.3333, 0.0684], ["C", 0.0, 0.6667, 0.0684], ["C", 0.0, 0.1667, 0.0684], ["Si", 0.1667, 0.5, 0.1096], ["Si", 0.3333, 0.8333, 0.1096], ["Si", 0.1667, 1.0, 0.1096], ["Si", 0.3333, 0.3333, 0.1096], ["Si", 0.5, 0.6667, 0.1096], ["Si", 0.5, 0.1667, 0.1096], ["Si", 0.6667, 0.5, 0.1096], ["Si", 0.8333, 0.8333, 0.1096], ["Si", 0.6667, 1.0, 0.1096], ["Si", 0.8333, 0.3333, 0.1096], ["Si", 0.0, 0.6667, 0.1096], ["Si", 0.0, 0.1667, 0.1096], ["C", 0.1667, 0.6667, 0.1233], ["C", 0.3333, 0.0, 0.1233], ["C", 0.1667, 0.1667, 0.1233], ["C", 0.3333, 0.5, 0.1233], ["C", 0.5, 0.8333, 0.1233], ["C", 0.5, 0.3333, 0.1233], ["C", 0.6667, 0.6667, 0.1233], ["C", 0.8333, 0.0, 0.1233], ["C", 0.6667, 0.1667, 0.1233], ["C", 0.8333, 0.5, 0.1233], ["C", 0.0, 0.8333, 0.1233], ["C", 0.0, 0.3333, 0.1233], ["Si", 0.1667, 0.6667, 0.1644], ["Si", 0.3333, 0.0, 0.1644], ["Si", 0.1667, 0.1667, 0.1644], ["Si", 0.3333, 0.5, 0.1644], ["Si", 0.5, 0.8333, 0.1644], ["Si", 0.5, 0.3333, 0.1644], ["Si", 0.6667, 0.6667, 0.1644], ["Si", 0.8333, 0.0, 0.1644], ["Si", 0.6667, 0.1667, 0.1644], ["Si", 0.8333, 0.5, 0.1644], ["Si", 0.0, 0.8333, 0.1644], ["Si", 0.0, 0.3333, 0.1644], ["C", 1.0, 0.5, 0.178], ["C", 0.1667, 0.8333, 0.178], ["C", 0.0, 0.0, 0.178], ["C", 0.1667, 0.3333, 0.178], ["C", 0.3333, 0.6667, 0.178], ["C", 0.3333, 0.1667, 0.178], ["C", 0.5, 0.5, 0.178], ["C", 0.6667, 0.8333, 0.178], ["C", 0.5, 1.0, 0.178], ["C", 0.6667, 0.3333, 0.178], ["C", 0.8333, 0.6667, 0.178], ["C", 0.8333, 0.1667, 0.178], ["Si", 1.0, 0.5, 0.2192], ["Si", 0.1667, 0.8333, 0.2192], ["Si", 0.0, 0.0, 0.2192], ["Si", 0.1667, 0.3333, 0.2192], ["Si", 0.3333, 0.6667, 0.2192], ["Si", 0.3333, 0.1667, 0.2192], ["Si", 0.5, 0.5, 0.2192], ["Si", 0.6667, 0.8333, 0.2192], ["Si", 0.5, 1.0, 0.2192], ["Si", 0.6667, 0.3333, 0.2192], ["Si", 0.8333, 0.6667, 0.2192], ["Si", 0.8333, 0.1667, 0.2192], ["C", 0.1667, 0.6667, 0.233], ["C", 0.3333, 0.0, 0.233], ["C", 0.1667, 0.1667, 0.233], ["C", 0.3333, 0.5, 0.233], ["C", 0.5, 0.8333, 0.233], ["C", 0.5, 0.3333, 0.233], ["C", 0.6667, 0.6667, 0.233], ["C", 0.8333, 0.0, 0.233], ["C", 0.6667, 0.1667, 0.233], ["C", 0.8333, 0.5, 0.233], ["C", 0.0, 0.8333, 0.233], ["C", 0.0, 0.3333, 0.233], ["H", 0.1667, 0.6667, 0.2563], ["H", 0.3333, 0.0, 0.2563], ["H", 0.1667, 0.1667, 0.2563], ["H", 0.3333, 0.5, 0.2563], ["H", 0.5, 0.8333, 0.2563], ["H", 0.5, 0.3333, 0.2563], ["H", 0.6667, 0.6667, 0.2563], ["H", 0.8333, 0.0, 0.2563], ["H", 0.6667, 0.1667, 0.2563], ["H", 0.8333, 0.5, 0.2563], ["H", 0.0, 0.8333, 0.2563], ["H", 0.0, 0.3333, 0.2563], ["La", 0.2343, 0.1668, 0.7302], ["O", 0.8615, 0.4155, 0.7557], ["O", 0.6161, 0.8569, 0.8218], ["O", 0.2734, 0.8723, 0.8991], ["La", 0.7116, 0.2974, 0.8703], ["La", 0.4685, 0.5376, 0.7341], ["O", 0.1781, 0.3393, 0.6321], ["O", 0.9497, 0.3201, 0.6898], ["Dy", 0.0886, 0.417, 0.8574], ["La", 0.5334, 0.6861, 0.6651], ["O", 0.516, 0.5001, 0.9657], ["La", 0.4126, 0.8614, 0.7322], ["Dy", 0.6431, 0.0811, 0.6585], ["O", 0.2395, 0.1251, 0.7868], ["O", 0.672, 0.8567, 0.6328], ["O", 0.5012, 0.9745, 0.9615], ["O", 0.5969, 0.0698, 0.8538], ["O", 0.3835, 0.35, 0.6973], ["La", 0.6531, 0.0741, 0.8021], ["O", 0.6955, 0.7131, 0.704], ["Dy", 0.7487, 0.7683, 0.8046], ["La", 0.0807, 0.4804, 0.7308], ["O", 0.8273, 0.6545, 0.9662], ["O", 0.8982, 0.6505, 0.9092], ["La", 0.3258, 0.388, 0.9329], ["Dy", 0.4442, 0.3358, 0.8012], ["O", 0.1745, 0.1495, 0.9082], ["La", 0.4934, 0.6063, 0.8649], ["O", 0.6691, 0.3221, 0.6319], ["O", 0.2001, 0.3598, 0.7518], ["O", 0.6338, 0.2584, 0.685], ["O", 0.823, 0.6493, 0.6342], ["La", 0.9627, 0.1914, 0.9304], ["O", 0.1524, 0.3339, 0.9654], ["O", 0.1812, 0.4654, 0.9005], ["Dy", 0.3793, 0.8691, 0.8586], ["O", 0.1911, 0.9035, 0.8411], ["La", 0.9488, 0.8213, 0.6675], ["Dy", 0.7619, 0.978, 0.867], ["Dy", 0.8578, 0.4323, 0.6644], ["O", 0.4904, 0.3525, 0.7555], ["O", 0.8826, 0.224, 0.8803], ["Dy", 0.0267, 0.1972, 0.6613], ["O", 0.6443, 0.0666, 0.7505], ["O", 0.0032, 0.6338, 0.6882], ["O", 0.2923, 0.6368, 0.8415], ["La", 0.2149, 0.707, 0.6597], ["O", 0.7395, 0.7262, 0.8521], ["O", 0.465, 0.9732, 0.6318], ["O", 0.3234, 0.1562, 0.6322], ["O", 0.22, 0.6824, 0.766], ["La", 0.1957, 0.1146, 0.863], ["La", 0.9551, 0.7287, 0.8618], ["O", 0.0085, 0.0262, 0.9655], ["O", 0.544, 0.7629, 0.7567], ["La", 0.1343, 0.6473, 0.9307], ["O", 0.0061, 0.0389, 0.6993], ["O", 0.3194, 0.6377, 0.7032], ["O", 0.3443, 0.6629, 0.9604], ["O", 0.8452, 0.1791, 0.6332], ["O", 0.9928, 0.0056, 0.6335], ["Dy", 0.6788, 0.4902, 0.9355], ["La", 0.0531, 0.1828, 0.7977], ["O", 0.5069, 0.4988, 0.6329], ["O", 0.6486, 0.3196, 0.9638], ["O", 0.9909, 0.4898, 0.9632], ["Dy", 0.8694, 0.4661, 0.802], ["O", 0.9389, 0.507, 0.8513], ["O", 0.5225, 0.5679, 0.8014], ["O", 0.5924, 0.9229, 0.6923], ["Dy", 0.5501, 0.7981, 0.9338], ["Dy", 0.9112, 0.843, 0.9393], ["O", 0.5289, 0.8198, 0.885], ["O", 0.5438, 0.5942, 0.9122], ["O", 0.5459, 0.2985, 0.9023], ["O", 0.64, 0.3204, 0.8137], ["O", 0.3297, 0.192, 0.9649], ["La", 0.632, 0.2639, 0.7345], ["O", 0.4052, 0.9103, 0.8023], ["O", 0.8704, 0.9686, 0.7755], ["O", 0.7047, 0.828, 0.9653], ["La", 0.3885, 0.0703, 0.9341], ["O", 0.93, 0.2979, 0.8135], ["O", 0.9687, 0.0268, 0.841], ["La", 0.7715, 0.9394, 0.7281], ["O", 0.8174, 0.1563, 0.9653], ["O", 0.8158, 0.9408, 0.9101], ["Dy", 0.4798, 0.3129, 0.6579], ["O", 0.35, 0.0373, 0.7309], ["O", 0.259, 0.3267, 0.8358], ["Dy", 0.3959, 0.6962, 0.7976], ["O", 0.0208, 0.5106, 0.6319], ["O", 0.1583, 0.8425, 0.9611], ["O", 0.3536, 0.6614, 0.6306], ["O", 0.9227, 0.6989, 0.805], ["La", 0.1778, 0.8774, 0.7915], ["O", 0.1433, 0.8363, 0.6329]]}, "definitions": "The barrier for holes is the channel's valence edge less the insulator's, and that for electrons is the insulator's conduction edge less the channel's. By our own rule, the glass's valence edge passes over one filled level for every 20 anions, which in oxides usually puts it 0.2 to 0.7 eV under the highest, and with nitrogen can put it further. Its conduction edge passes over up to as many empty levels that are spread over fewer than ten atoms.", "notes_on_the_results": {"caveats": ["Half or more of this design's stacks partly crystallised, so its mean barriers aren't those of a wholly amorphous insulator."]}, "run_times": ["r²SCAN and HSE06 on the channel's crystal in our DFT code (8 atoms): 8 s on 16 vCPUs (Intel Xeon).", "melt, quench and vibrations of the glass with PET-MAD, 6 runs (95 atoms): 2,248 to 2,286 s each on 4 vCPUs (AMD EPYC).", "r²SCAN relaxation of the glass in our DFT code, 6 runs (95 atoms): 242 to 998 s each on 16 vCPUs (AMD EPYC, Intel Xeon).", "levels of the glass in our DFT code, once with HSE06 and twice with dielectric-dependent PBE0, 6 runs (95 atoms): 350 to 431 s each on 16 vCPUs (AMD EPYC, Intel Xeon).", "melt and quench of the insulator on the channel with PET-MAD, 10 runs (265 atoms): 648 to 1,940 s each on 16 vCPUs (AMD EPYC, Intel Xeon).", "r²SCAN relaxation of the stack in our DFT code, 10 runs (361 atoms): 210 to 653 s each on 16 vCPUs (AMD EPYC, Intel Xeon)."]}